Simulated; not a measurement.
{"formula": "EuS", "space_group": "Fm-3m", "property": "the elastic constants, and the bulk, shear and Young's moduli, in HSE06+D3", "method": {"name": "small strains in HSE06, starting from the crystal as relaxed in HSE06+D3", "program": "dft", "run_in": "HSE06+D3", "as_run": ["The DFT code strained the relaxed crystal in HSE06+D3. Its stresses aren't corrected for its coarse k-mesh, since r²SCAN may not hold this insulator's state."], "in_general": "The crystal is relaxed in HSE06, with D3 dispersion if its ground state is in HSE06+D3 or has layers, chains or molecules, and strained slightly along each independent direction, in its magnetic order. Each cell's atoms are relaxed on a coarse k-mesh, and r²SCAN's change of stress on a fine one corrects for that, except in magnetic, correlated or nearly gapless insulators. The moduli are Hill's means at 0 K. The DFT code relaxes the crystal and each strained cell's atoms, and gives the stresses. Our own scripts combine them and fit the constants."}, "notes": ["The DFT code strained the relaxed crystal in HSE06+D3. Its stresses aren't corrected for its coarse k-mesh, since r²SCAN may not hold this insulator's state."], "values": {"bulk_modulus_in_HSE06+D3_in_GPa": 56, "shear_modulus_in_HSE06+D3_in_GPa": 41, "Young's_modulus_in_HSE06+D3_in_GPa": 98}, "structure": {"cell": {"a": 5.859}, "sites": [["Eu", "4a", 0, 0, 0], ["S", "4b", 0.5, 0.5, 0.5]], "relaxed_in": "HSE06+D3", "starting_structure": "a measured one from the Crystallography Open Database"}, "notes_on_the_results": {"notes": ["Elastic constants in GPa (atoms relaxed under strains of about 1%): C₁₁ = 148, C₁₂ = 10.1, C₄₄ = 28.0.", "A polycrystal, by Hill's mean: bulk modulus 56.2 GPa, shear modulus 40.6 GPa, Young's modulus 98.1 GPa, Poisson's ratio 0.21."]}, "run_times": {"this_calculation": ["HSE06+D3 relaxation in a fixed cell for the elastic constants, 3 runs (2 atoms, 1,024 k-points, spin-polarised, 1 step): 34 s to 3.1 min each on 16 vCPUs, summing to 6.3 min."]}}